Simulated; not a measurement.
{"formula": "La2SiO4(CO3)", "space_group": "P-1", "property": "relaxed structure and formation energy", "method": {"name": "r²SCAN", "program": "dft", "known_error": "On oxides and halides in our tests, it missed measured formation enthalpies by 0.07 eV per atom and volumes by 1% on average. Its competing phases and elements may have used any of our builds. Put on one zero, their energies agreed within 0.13 meV per atom in nine of ten, but about one magnetic run in fifty ended in another state."}, "notes": ["A learned potential took the relaxation's first steps, and DFT finished it. No distortion of lower symmetry was looked for, except any that an order of spins or orbitals brings, so the crystal may be unstable against one.", "The hull is built from a list of measured and predicted phases of these elements, in the same method. Most of those were relaxed by a learned potential and then loosely by DFT, which in a few left the potential's cell as it was.", "A label such as La1 counts that element's sites, in the structure's order.", "Our list of phases has no other structure of this formula, so none was compared.", "The gap in r²SCAN is typically 20 to 30% too narrow, by our tests."], "structure": {"cell": {"a": 6.751, "b": 6.759, "c": 7.028, "alpha": 94.42, "beta": 117.38, "gamma": 90.76}, "sites": [["La", "2i", 0.2177, 0.361, 0.2888], ["La", "2i", 0.2496, 0.0956, 0.7886], ["Si", "2i", 0.2471, 0.8502, 0.2711], ["C", "2i", 0.3155, 0.5969, 0.7666], ["O", "2i", 0.0141, 0.723, 0.1013], ["O", "2i", 0.1628, 0.0181, 0.3987], ["O", "2i", 0.1735, 0.7255, 0.7531], ["O", "2i", 0.2407, 0.4244, 0.6617], ["O", "2i", 0.3647, 0.9706, 0.1539], ["O", "2i", 0.4036, 0.6916, 0.4278], ["O", "2i", 0.475, 0.3613, 0.1201]], "relaxed_in": "r²SCAN", "before_relaxation": {"source": "a guess, made by putting other elements into another crystal's structure, and relaxing or resizing it with learned potentials", "space_group": "P-1", "cell": {"a": 6.74, "b": 6.759, "c": 7.012, "alpha": 95.47, "beta": 116.86, "gamma": 90.99}, "sites": [["La", "2i", 0.2264, 0.3497, 0.2919], ["La", "2i", 0.2507, 0.0924, 0.7895], ["Si", "2i", 0.2436, 0.8477, 0.2694], ["C", "2i", 0.3084, 0.5948, 0.7669], ["O", "2i", 0.0079, 0.727, 0.0957], ["O", "2i", 0.1641, 0.0158, 0.4046], ["O", "2i", 0.1658, 0.7217, 0.7537], ["O", "2i", 0.2376, 0.4204, 0.6619], ["O", "2i", 0.3634, 0.9735, 0.158], ["O", "2i", 0.3976, 0.6892, 0.4211], ["O", "2i", 0.4827, 0.3579, 0.12]]}}, "values": {"formation_energy_eV_per_atom": -3.093, "energy_above_hull_meV_per_atom": 0, "cohesive_energy_eV_per_atom": 6.73, "band_gap_eV": 4.85, "gap_is_direct": false, "least_direct_gap_eV": 4.88, "density_g_per_cm3": 5.04, "volume_Å3_per_atom": 12.89, "magnetic_order": "none", "dimensions_of_bonding": 3, "is_polar": false, "nearest_neighbours_Å": {"C–O": 1.28, "Si–O": 1.62, "La–O": 2.45}, "neighbours": {"La1": "9 O (7 at 2.45 to 2.57 and 2 at 2.92 to 3.06 Å) [1 more O at 3.58 Å]", "La2": "8 O at 2.45 to 2.64 Å", "Si": "4 O at 1.62 to 1.66 Å [SiO₄ tetrahedron, angles 103 to 114°]", "C": "3 O (2 at 1.28 and 1 at 1.29 Å)", "O1 and O5": "1 Si at 1.63 to 1.65 Å and 3 La (2 at 2.47 to 2.54 and 1 at 2.92 to 3.06 Å)", "O2": "1 Si at 1.66 Å and 3 La (1 at 2.53, 1 at 2.55 and 1 at 2.57 Å)", "O3, O4 and O7": "1 C at 1.28 to 1.29 Å and 2 La at 2.45 to 2.64 Å", "O6": "1 Si at 1.62 Å and 2 La at 2.45 and 2.47 Å"}, "shortest_distances_of_other_pairs_Å": {"La–Si": 3.21, "La–C": 3.36, "La–La": 3.66, "Si–Si": 3.85}, "lowest_mixture_of_other_formulas": [{"formula": "La2Si2O7", "space_group": "P-1", "share_of_atoms": 0.5, "formation_energy_eV_per_atom": -3.49, "structure_is_from": "the Materials Project"}, {"formula": "La2(CO3)3", "space_group": "I2_13", "share_of_atoms": 0.318, "formation_energy_eV_per_atom": -2.454, "structure_is_from": "our own calculations"}, {"formula": "La2O2(CO3)", "space_group": "C2/c", "share_of_atoms": 0.182, "formation_energy_eV_per_atom": -3.049, "structure_is_from": "the Materials Project"}], "energy_above_that_mixture_meV_per_atom": -13}, "notes_on_the_results": {"notes": ["Through its 9 O, La1 shares a face with 1 La, edges with 4 La and 2 Si, and corners with 2 La, 2 Si and 3 C. Through its 8 O, La2 shares a face with 1 La, edges with 4 La and 1 Si, and corners with 2 La, 3 Si and 3 C. Through its 4 O, Si shares edges with 3 La, and corners with 5 La. Through its 3 O, C shares corners with 6 La.", "The formation energy is relative to double hcp La, diamond Si, graphite and O₂ molecules.", "The relaxed crystal is itself among the listed phases, one built by analogy with a form of Y₂SiCO₇.", "No moments survive from a start with parallel spins.", "The band gap is indirect, from Γ to the zone-boundary point k = (0, 0.5, 0). The least direct gap lies at Γ. Here k is in the reciprocal axes of the conventional cell."]}, "run_times": {"relaxation_and_ground_state": ["The learned potential PET-MAD, first guess at the structure, which DFT may not use (22 atoms): 24 s on 4 vCPUs (AMD EPYC).", "r²SCAN single point, 2 runs (22 atoms): 13 s (48 k-points, spin-polarised) and 14 s (150 k-points) on 16 vCPUs (AMD EPYC).", "r²SCAN relaxation (22 atoms, 48 k-points, 6 steps): 15 s on 16 vCPUs (AMD EPYC).", "r²SCAN single point with band energies, 2 runs (22 atoms, 48 k-points): 8 s (bands at 14 k-points) and 17 s (bands at 113 k-points) on 16 vCPUs (AMD EPYC).", "Together these used 19 vCPU-minutes."]}}